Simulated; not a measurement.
{"material": "amorphous Si₅₀B₂₂Zn₁₈Al₁₀ oxide", "nominal_atomic_percent": {"Al": 3.76, "B": 8.27, "O": 62.41, "Si": 18.8, "Zn": 6.77}, "how_its_cells_were_made": "The learned potential PET-MAD-S 1.6 cooled 6 melts of about 100 atoms (starting temperature 4200 to 4500 K) at 120 K/ps, with its pressure corrected to DFT's, to 45% of their starting temperature, and then to 300 K in a few ps. VASP, in r²SCAN+rVV10 without spin, then relaxed each glass's atoms and volume at 0 K. Springs kept the hot anions from pairing. So fast a quench leaves more disorder than a real glass has, and the composition may really crystallise or unmix.", "cell": "Number 5 of 6. One cell's values scatter about the glass's.", "atoms_in_the_cell": {"Al": 4, "B": 8, "O": 61, "Si": 18, "Zn": 7}, "structure": {"method": "A learned potential's quench, last relaxed in r²SCAN+rVV10 by our DFT code.", "cubic_cell_side_angstrom": 11.0, "positions_angstrom": {"Al": [[9.14, 4.82, 0.38], [2.6, 1.28, 5.34], [2.06, 1.36, 1.98], [6.8, 4.07, 6.23]], "B": [[4.71, 8.11, 0.24], [2.27, 6.01, 4.36], [4.46, 7.44, 5.24], [8.03, 10.58, 0.55], [0.36, 2.52, 6.23], [4.39, 3.51, 4.91], [2.57, 6.58, 6.73], [4.57, 5.99, 9.92]], "O": [[2.73, 2.98, 1.9], [1.76, 7.62, 6.98], [5.15, 7.47, 6.4], [0.38, 9.9, 2.66], [2.58, 0.16, 0.86], [10.55, 8.02, 1.08], [7.64, 6.79, 3.69], [4.2, 9.29, 10.8], [7.4, 3.88, 7.85], [9.14, 4.73, 4.2], [7.49, 8.45, 5.57], [2.8, 5.51, 7.43], [9.76, 3.33, 0.93], [1.44, 5.19, 1.06], [4.88, 7.86, 1.57], [4.29, 2.53, 8.78], [7.48, 10.35, 10.31], [5.75, 0.37, 8.37], [2.8, 8.98, 2.78], [9.81, 7.44, 5.27], [1.19, 7.01, 10.19], [5.06, 3.77, 6.12], [10.69, 5.47, 7.52], [5.23, 3.91, 0.99], [3.34, 0.2, 9.31], [4.96, 4.06, 3.8], [5.02, 0.77, 0.34], [1.02, 6.17, 4.78], [7.84, 4.36, 10.24], [5.74, 1.89, 2.65], [9.3, 10.18, 0.86], [10.2, 3.17, 5.79], [0.9, 1.49, 5.6], [7.1, 5.78, 6.09], [7.69, 1.78, 9.46], [5.26, 5.21, 9.05], [9.86, 6.01, 10.35], [9.82, 3.29, 8.86], [7.6, 2.9, 5.26], [10.24, 8.32, 9.3], [8.24, 10.61, 7.87], [5.11, 7.17, 10.33], [2.7, 5.32, 3.31], [7.32, 0.17, 1.54], [9.03, 8.95, 3.22], [8.92, 5.85, 1.73], [0.94, 3.1, 7.35], [3.24, 6.67, 5.29], [5.1, 10.3, 2.62], [7.16, 4.22, 2.67], [0.37, 1.44, 1.77], [2.41, 0.52, 3.59], [4.84, 8.1, 4.14], [3.24, 2.83, 4.88], [1.12, 4.42, 9.55], [1.56, 9.62, 5.05], [3.37, 5.53, 10.36], [9.4, 2.22, 3.35], [3.62, 0.84, 6.72], [0.47, 3.78, 2.98], [7.36, 7.44, 8.06]], "Si": [[8.22, 3.25, 9.08], [1.78, 5.51, 10.53], [5.78, 0.54, 1.81], [6.8, 7.29, 6.52], [4.24, 0.97, 8.18], [7.28, 0.29, 8.93], [5.71, 3.52, 2.47], [3.72, 10.83, 10.82], [10.6, 7.4, 10.61], [1.87, 4.27, 2.33], [9.04, 3.11, 4.63], [1.74, 9.99, 3.52], [8.53, 7.95, 4.41], [4.4, 8.85, 2.77], [8.16, 5.42, 3.03], [10.48, 2.67, 2.2], [0.12, 4.1, 8.32], [10.05, 9.29, 1.99]], "Zn": [[4.84, 2.99, 10.5], [8.6, 8.91, 8.51], [7.13, 5.72, 8.92], [10.36, 5.5, 5.58], [0.6, 8.11, 5.38], [0.41, 7.15, 8.21], [4.06, 4.17, 7.76]]}}, "density": {"method": "The volume that VASP's r²SCAN+rVV10 gave after the learned potential's quench.", "known_error": "It was 4% from the measured density (root mean square) in 45 oxide glasses and dense films.", "g_per_cm3": 2.66}, "thermal_conductivity": {"method": "Calculated by the harmonic theory of Allen and Feldman, in r²SCAN+rVV10 without spin, by our plane-wave PAW DFT code. That relaxed the cell's atoms again at its volume, to 0.003 eV/Å, and found its force constants by perturbation theory, at 500 eV and Γ. They were interpolated to 4×4×4 wavevectors, with the long-ranged forces of the Born charges. A mode's diffusivity sums its couplings to the others by the heat flux, and we gave that sum's delta function a Gaussian's standard deviation of 1.5 meV, which is four spacings of the lower half of the modes. The modes have Bose–Einstein statistics, and the structure is frozen at every temperature. Anharmonicity, the long free paths of sound waves, any electrons' heat and a film's interfaces are left out.", "known_error": "It usually reads low, and it failed its check on films. For about 55 bulk oxide glasses at room temperature, it gave a median 0.8 of the measured value, and 0.65 to 1.1 for eight in ten. About a quarter of those were measured as diffusivities, which we multiplied by our own heat capacities. For 19 oxide and nitride films the median was 0.8 too, but that range was 0.5 to 1.6, and it predicted the changes between one laboratory's films no better than assuming none. In–Zn and In–Ga–Zn oxides read 0.45 to 0.75, and no oxide of Hf or Zr could be checked. Other temperatures are nearly unchecked, and the cold values can be much lower still, as Si₃N₄'s was at 100 K.", "at_300_k_w_per_m_k": 0.703, "along_x_y_and_z_at_300_k_w_per_m_k": [0.701, 0.644, 0.764], "by_temperature_w_per_m_k": {"100 K": 0.363, "150 K": 0.493, "200 K": 0.584, "250 K": 0.652, "300 K": 0.703, "400 K": 0.774, "500 K": 0.818, "600 K": 0.848}}, "dielectric_response": {"method": "Perturbation theory in r²SCAN+rVV10 by our DFT code, on a shifted 2×2×2 mesh, with the ions' part from the harmonic modes at Γ. One soft mode can dominate that part in a cell.", "known_error": "These weren't themselves checked against measurements. In 356 oxide cells both constants were a median 2% above those of a method in VASP, whose static constant erred by about 25% against measured oxides. That one was 1.6 to 1.8 times too high for five of nine films with much La or Zr, and only 0.4 to 0.6 of the four highest measured constants, those of Nb₂O₅, SrTa₂O₆, LaLuO₃ and a bismuth borate.", "electronic_dielectric_constant": 2.37, "static_dielectric_constant": 6.01, "mean_born_charges_e": {"Al": 2.69, "B": 2.21, "O": -1.64, "Si": 3.2, "Zn": 1.96}}, "run_times": ["r²SCAN+rVV10 relaxation, perturbation theory with a field and Allen–Feldman sums in our DFT code (98 atoms): 478 s on 16 vCPUs (AMD EPYC)."]}